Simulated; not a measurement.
{"series": "Crystals of Ti with 2 ligands bound by 1 N and 1 O, 2 ligands bound by 1 O", "what_changes": "the ligands, or the crystal's form", "about": "These values are gathered from the members' own records, and the series may have further members that aren't given here. A pair of members is compared in the methods that have both. The methods disagree on it if two put it in opposite orders, each by more than any stated margin, and it's otherwise too close to tell if one is within that margin. Signs are counted likewise. A percentage is null where the mean size is within the margin. Agreement between methods doesn't show that they're right.", "quantities": [{"quantity": "the static energy of sublimation, in kJ/mol", "methods_and_checks": ["Plane-wave PAW DFT in VASP 6.6.1, at 520 eV, without spin–orbit coupling. rev-vdW-DF2 relaxed the crystal, with its cell and in its starting symmetry unless a mode at Γ proved clearly unstable, and the free molecule. r²SCAN-D4, r²SCAN+rVV10 and, in all but the dearest crystals, PBE0-D4 are single points on those structures. The compound is taken to stay this crystal and to evaporate whole: melting, other crystal forms, the loss of a ligand and decomposition weren't calculated, so a value doesn't show that it can be sublimed. In a check against measurements, rev-vdW-DF2 met our marks for enthalpies and temperatures, but missed our mark for changes between like compounds. They're mostly halides, carbonyls, cyclopentadienyls and β-diketonates, with no amide or alkoxide. Some vibrations, single points and gases' shapes were redone after its first scores. On 69 measured crystals the enthalpy's mean error was 13% in rev-vdW-DF2, 13% in r²SCAN-D4, 19% in r²SCAN+rVV10 and 11% in PBE0-D4, with biases of +8%, +3%, +17% and +3%. Part of that is the measurements', as two of one compound differ by 13% on average, in the 39 that have several. In rev-vdW-DF2 the change between 92 like pairs was off by 14 kJ/mol (81% of its mean size), with the right sign in 40 of the 53 changes of 10 kJ/mol or more. On 29, the kelvins at which a measured pressure is reached were off by 8%, 12%, 8% and 12%, in that order of methods, and the pressures by a mean 1.0, 1.6, 1.0 and 1.7 powers of ten. For the 16 metal-organics, hypothetical packings included, log10 of the calculated pressure over the measured one averaged +1.2, +1.9, +0.1 and +2.4, and 9 M(acac)3's entropies of sublimation were 12 to 20% too high, which r²SCAN+rVV10's high enthalpies offset. Hypothetical packings were off by 24% in 25 enthalpies and 15% in 6 temperatures, in rev-vdW-DF2. The worst temperature, ZrBr4's, was off by -44%."], "members": [{"member": "Ti(C6H6NO)2(OiPr)2 (C6H6NO is Cc1cccc([O-])n1; OiPr is CC(C)[O-]) in P2_1/c, COD 7035132", "rev-vdW-DF2": 135.6, "r²SCAN-D4": 126.4, "r²SCAN+rVV10": 142.6, "PBE0-D4": 124.8}, {"member": "Ti(C6H6NO)2(OiPr)2 (C6H6NO is [O-]Cc1ccccn1; OiPr is CC(C)[O-]) in P2_1/c, COD 4307346", "rev-vdW-DF2": 156.4, "r²SCAN-D4": 148.1, "r²SCAN+rVV10": 164.3, "PBE0-D4": 145.1}, {"member": "Ti(C4H9O)(C6H6NO)2(OiPr) (C4H9O is CC(C)C[O-]; C6H6NO is [O-]Cc1ccccn1; OiPr is CC(C)[O-]) in P2_1/c, COD 4307348", "rev-vdW-DF2": 171.1, "r²SCAN-D4": 161.9, "r²SCAN+rVV10": 180.0, "PBE0-D4": 156.7}, {"member": "Ti(C6H6NO)2(OtBu)2 (C6H6NO is [O-]Cc1ccccn1; OtBu is CC(C)(C)[O-]) in P2_1/c, COD 4307347", "rev-vdW-DF2": 148.8, "r²SCAN-D4": 138.7, "r²SCAN+rVV10": 156.2, "PBE0-D4": 135.4}, {"member": "Ti(OCH2tBu)2(C6H6NO)2 (OCH2tBu is CC(C)(C)C[O-]; C6H6NO is [O-]Cc1ccccn1) in Cc, COD 4307345", "rev-vdW-DF2": 177.0, "r²SCAN-D4": 166.4, "r²SCAN+rVV10": 187.6, "PBE0-D4": 159.0}, {"member": "Ti(C8H14NO2)2(OtBu)2 (C8H14NO2 is CC1(C)COC(C(C)(C)[O-])=N1; OtBu is CC(C)(C)[O-]) in P2_1/c, hypothetical, packed as its analogue in COD 7203708", "rev-vdW-DF2": 135.3, "r²SCAN-D4": 117.8, "r²SCAN+rVV10": 140.7, "PBE0-D4": 111.4}], "agreement": {"margin": 2.0, "all methods": {"on_each_member's_sign": {"agree": 6, "disagree": 0}, "on_each_pair's_order": {"agree": 14, "disagree": 0, "too_close_to_tell": 1}}, "r²SCAN-D4 against rev-vdW-DF2": {"on_each_member's_sign": {"agree": 6, "disagree": 0}, "on_each_pair's_order": {"agree": 14, "disagree": 0, "too_close_to_tell": 1}, "mean_difference": -10.8, "mean_absolute_difference_as_percent_of_the_mean_size": 7.0, "mean_absolute_difference_in_changes_between_members_as_percent_of_their_mean_size": 15.8}, "r²SCAN+rVV10 against rev-vdW-DF2": {"on_each_member's_sign": {"agree": 6, "disagree": 0}, "on_each_pair's_order": {"agree": 14, "disagree": 0, "too_close_to_tell": 1}, "mean_difference": 7.87, "mean_absolute_difference_as_percent_of_the_mean_size": 5.1, "mean_absolute_difference_in_changes_between_members_as_percent_of_their_mean_size": 10.0}, "PBE0-D4 against rev-vdW-DF2": {"on_each_member's_sign": {"agree": 6, "disagree": 0}, "on_each_pair's_order": {"agree": 14, "disagree": 0, "too_close_to_tell": 1}, "mean_difference": -15.3, "mean_absolute_difference_as_percent_of_the_mean_size": 9.9, "mean_absolute_difference_in_changes_between_members_as_percent_of_their_mean_size": 26.8}}}]}